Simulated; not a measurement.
{"formula": "TiMnIr2", "space_group": "P4/mmm", "property": "optical response and colour of a metal", "method": {"name": "r²SCAN", "program": "dft", "known_error": "In our tests on 21 metals, its reflectance near 633 nm missed the measured one by 4 percentage points in the median, but by 19 to 28 in copper, TiN and AuAl₂, and in an earlier test by 38 in VN."}, "notes": ["The spectrum is that of independent particles, without local fields or spin–orbit coupling. The free electrons' damping isn't calculated, but taken as 0.1 eV. The transitions between bands are smeared by 0.1 eV, and their lifetimes, which would smooth peaks and dips, are left out.", "A reflectance is a flat surface's at normal incidence, and the colour is that of its mirror reflection in daylight. They and ε are means over polarisations. The film is free-standing and has that mean ε, and the sunlight is AM1.5G. The sphere is far smaller than the wavelength, and a value for a range is a mean over photon energy.", "These are the figures of the magnetic order that is given, and can change much with that order. The plasma energy and colour can be far off if the moments are false. Its magnetic order, with its orbitals, has less symmetry than the structure, and so adds to any difference between polarisations. Domains, or warmth, would average that part out.", "The lowest plasmon is taken as the first energy at which ε₁ rises through zero with an ε₂ under 2, or under 5 if that zero is sharp. The strongest peak of energy loss can lie far higher. Over 8 eV ε₁ often grazes zero, so the plasmon can be many eV wide, and another zero could have counted. Its energy hasn't been tested against measurement.", "The remaining notes are on the crystal's structure and ground state.", "r²SCAN can give a metal moments that are too large, or that the real one lacks, and can choose the wrong order."], "caution": "The crystal's structure or ground state is in some doubt; see the notes after the results.", "values": {"unscreened_plasma_energy_of_free_electrons_eV": 4.02, "polarisation_of_plasmon_and_onset": "along c", "lowest_plasmon_eV": 20.46, "interband_onset_eV": null, "reflectance_percent": {"450 nm": 61, "550 nm": 60, "633 nm": 58, "650 nm": 58}, "permittivity_at_633_nm": {"ε1": 15, "ε2": 34}, "interband_ε2": {"0.5 eV": 36, "0.75 eV": 28, "1 eV": 29, "1.25 eV": 30, "1.5 eV": 30, "2 eV": 34, "3 eV": 29, "5 eV": 11}, "colour_CIELAB": {"L*": 81, "a*": -1, "b*": -1, "C*": 1}, "sunlight_absorbed_by_an_opaque_piece_percent": 41, "daylight_through_a_10_nm_film_percent": 11, "width_of_hyperbolic_range_eV": null, "absorption_of_a_small_sphere_in_water_um2_per_um3": {"400 to 700 nm": 7.4, "700 to 1350 nm": 3.1}, "mean_interband_ε2_from_800_to_2500_nm": 30}, "structure": {"cell": {"a": 4.059, "c": 3.473}, "sites": [["Ti", "1a", 0, 0, 0], ["Mn", "1c", 0.5, 0.5, 0], ["Ir", "2e", 0, 0.5, 0.5]], "relaxed_in": "r²SCAN", "starting_structure": "a calculated one from the Open Quantum Materials Database"}, "ground_state": {"method": "r²SCAN", "program": "dft", "energy_above_hull_meV_per_atom": 0, "magnetic_order": "antiferromagnetic"}, "notes_on_the_results": {"notes": ["The free electrons' plasma energy is 4.02 eV (3.5 across c and 4.9 along c). The plasmon is given for light polarised along c, where the crystal conducts best. That polarisation's ε₁ first rises through zero at 0.84 eV, but with an ε₂ of 30 that is too damped to count as a plasmon. The lowest zero that is sharp, or has little loss, is the plasmon at 20.46 eV.", "Up to 8 eV, the mean ε₂ of the transitions between bands has a local peak of 37 at 2.2 eV. For light polarised along c, the ε₂ of the transitions between bands is already over 1 at 0.3 eV, the lowest energy that is looked at, so no onset is given. A clear window, in which it stays under 1 just above the plasmon, is looked for only where the plasmon lies under 5 eV.", "The absorption of a small sphere of it in water has no strong, clear peak between 0.5 and 5 eV, but rises to 47 μm² per μm³ by 5 eV. The sphere's plasmon needs ε₁ near −3.5 and a small ε₂.", "From 0.33 eV to 0.83 eV, ε₁ is negative for one polarisation and positive for another, and that is the widest of several such stretches. But to count as hyperbolic it has to be larger in size than ε₂ in both, and no such range is 0.05 eV wide. Within that stretch it comes nearest at 0.63 eV, where ε is 9.4 + 34i across c and −27 + 40i along c.", "The order of its spins splits polarisations that the structure makes alike, so its contrast between polarisations and any hyperbolic range may owe something to that order, and aren't given as values.", "The remaining notes are on the crystal's structure and ground state.", "In its magnetic order, a distortion strains the crystal by up to 0.2%, which is averaged out in the structure that is given."]}, "run_times": {"this_property": ["r²SCAN single point with independent-particle optics (8 atoms, 792 k-points, 396-point k-mesh for the optics, 139 bands, k·p interpolation between the k-points, spin-polarised): 67 s on 16 vCPUs (AMD EPYC)."]}}